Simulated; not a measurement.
{"formula": "Rb2TaBr5Cl", "space_group": "I4mm", "property": "magnetic ordering temperature, exchange couplings and magnons", "method": {"name": "r²SCAN+rVV10 fit to collinear orders' energies, with a classical Monte Carlo", "program": "The DFT code and UppASD 6.0.2", "known_error": "On insulators in our tests, it came within a quarter of the measured ordering temperature for 8 of 17, and was mostly too high."}, "notes": ["The couplings are from the energies of collinear orders, with the relaxed crystal held. 10 runs were made, in cells of up to 36 atoms. The k-meshes have 16 to 36 points.", "The Curie–Weiss temperature is much rougher than an ordering temperature, and can have the wrong sign where couplings compete.", "A coupling's neighbours are the number of such pairs that an atom of its first site has, on average.", "With the same couplings, quantum spins S would have mean-field and Curie–Weiss temperatures (S + 1)/S times as large as these classical ones.", "The values leave out spin–orbit coupling.", "The remaining notes are on the crystal's structure and ground state.", "Without a U, the gap in r²SCAN+rVV10 of a compound with moments on an open d shell can be several times too narrow.", "The magnetic orders were compared without spin–orbit coupling, which is strong on Ta, and can change which is lowest.", "r²SCAN+rVV10 can choose the wrong magnetic order, or give one to a crystal that really has none."], "caution": "Some of these results are doubtful; see the notes after them.", "structure": {"cell": {"a": 7.603, "c": 9.796}, "sites": [["Rb", "4b", 0, 0.5, 0], ["Ta", "2a", 0, 0, 0.2476], ["Br", "2a", 0, 0, 0.5052], ["Br", "8c", 0.2412, 0.2412, 0.2501], ["Cl", "2a", 0, 0, 0.0069]], "relaxed_in": "r²SCAN+rVV10", "starting_structure": "a calculated one from the Alexandria database"}, "values": {"neel_temperature_K": 13, "mean_field_temperature_K": 31, "curie_weiss_temperature_K": -29, "model_keeps_the_order": true, "magnon_bandwidth_meV": 16, "fastest_magnon_speed_km_per_s": 13, "mean_spins_with_what_they_induce_μB": {"Ta": 1.0}, "chief_couplings": [{"pair": "Ta–Ta", "distance_Å": 7.27, "neighbours": 8, "spins": "half opposed", "J_meV": 0.05}, {"pair": "Ta–Ta", "distance_Å": 7.6, "neighbours": 4, "spins": "opposed", "J_meV": -1.98}]}, "ground_state": {"method": "r²SCAN+rVV10", "program": "dft", "energy_above_hull_meV_per_atom": 0, "magnetic_order": "antiferromagnetic"}, "notes_on_the_results": {"notes": ["They are fitted to E = −Σ J e·e over pairs of unit vectors, so a positive J favours parallel spins. There are 2 couplings, out to 7.6 Å, which take in those of longer bonds. The fit misses the energies by 0.04 meV per spin, where those energies span 8.1 meV per spin.", "All of one atom's couplings add up to: Ta +7.94 meV. In such a sum each counts as positive where it favours this order. In the model, parallel spins lie 7.7 meV per spin above this order, with the structure held.", "In the model this order is stable against every small turn, so no spiral, canting or other order lies lower.", "In one direction its order has next to no stiffness, since its layers or chains are hardly coupled or since couplings cancel, and a lone layer or chain of such spins never quite orders. So the Monte Carlo's figure is only an estimate: the temperature at which the order spreads across the finite sample that was simulated, or across one of its layers. Whether and where the real crystal orders would depend on its anisotropy and on quantum fluctuations, which are left out.", "The magnons are from linear spin-wave theory without anisotropy. The long waves' speed in the slowest direction couldn't be settled."]}, "run_times": {"this_property": ["r²SCAN+rVV10 single point, 8 runs (spin-polarised): from 5 s (18 atoms, 32 k-points) to 33 s (36 atoms, 16 k-points) on 16 vCPUs, summing to 2.4 min.", "r²SCAN+rVV10 single point, 2 runs (18 atoms, 36 k-points, spin-polarised): 38 to 40 s each on 4 vCPUs (Intel Xeon).", "UppASD, classical Heisenberg Monte Carlo temperature scan with the model's ground state and spin waves (2 spins and 12 couplings per cell, supercells of some thousands of spins): 25 s on 16 vCPUs (AMD EPYC).", "Together these used 50 vCPU-minutes."]}}